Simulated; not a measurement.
{"formula": "LiMg(NH3)2(BH4)3", "space_group": "P6_3/m", "property": "Seebeck coefficient against doping and temperature", "of": {"carriers": "electrons"}, "method": {"name": "Boltzmann equation at a constant relaxation time, on HSE06's bands with spin–orbit coupling, as our own script fitted them to its levels and r²SCAN's", "program": "The DFT code and BoltzTraP2 26.3.1", "known_error": "In our only tests with gaps over 1 eV in r²SCAN, on three oxides and TiCoSb, whose gaps reach 2.2 eV, it fell short of all 14 measured coefficients, typically by a third."}, "notes": ["BoltzTraP2 interpolated the bands from 30 k-points that symmetry leaves distinct, and misses further points near the edges by about 5 meV.", "Each mass is that of one parabolic band with as many electrons and the same conductivity or Seebeck coefficient.", "The values without an axis are for grains of all orientations side by side.", "While one sign of carrier conducts, the coefficient depends on how the relaxation time changes with energy, and not on its length. The second set of values has scattering in proportion to the density of states, which in doped crystals missed measurements by more, nearly always falling short, and sometimes had the wrong sign.", "Doping only moves the Fermi level in the static crystal's bands, which is crude at 10²¹ per cm³. Phonon drag and polarons are left out, and whether the crystal can be so doped or so heated isn't calculated.", "The remaining notes are on the crystal's structure and ground state.", "The gap in r²SCAN is typically 20 to 30% too narrow, by our tests."], "structure": {"cell": {"a": 7.778, "c": 7.845}, "sites": [["Li", "2b", 0, 0, 0], ["Mg", "2c", "1/3", "2/3", 0.25], ["B", "6h", 0.0567, 0.3061, 0.25], ["N", "4f", "1/3", "2/3", 0.5205], ["H", "6h", 0.0313, 0.4496, 0.25], ["H", "6h", 0.1247, 0.7674, 0.25], ["H", "12i", 0.0221, 0.7881, 0.6216], ["H", "12i", 0.227, 0.6921, 0.5698]], "relaxed_in": "r²SCAN", "starting_structure": "a calculated one from the Open Quantum Materials Database"}, "values": {"net_doping_per_cm3": [1e+18, 1e+19, 1e+20, 1e+21], "seebeck_coefficient_microvolt_per_K": {"300 K": [-468, -273, -110, -54], "600 K": [-582, -385, -206, -89], "900 K": [-658, -460, -271, -113]}, "seebeck_coefficient_with_scattering_by_density_of_states_microvolt_per_K": {"300 K": [-411, -219, -59, 3], "600 K": [-500, -304, -118, 3], "900 K": [-563, -366, -174, -21]}, "seebeck_coefficient_by_axis_microvolt_per_K": {"a": {"300 K": [-472, -277, -115, -62], "600 K": [-594, -398, -220, -99], "900 K": [-673, -475, -285, -123]}, "c": {"300 K": [-459, -264, -97, -14], "600 K": [-550, -352, -166, -31], "900 K": [-609, -412, -219, -55]}}, "conductivity_over_relaxation_time_1e18_per_ohm_m_s": {"300 K": [0.032, 0.32, 2.9, 18], "600 K": [0.026, 0.26, 2.4, 16], "900 K": [0.02, 0.2, 1.9, 13]}, "conductivity_over_relaxation_time_by_axis_1e18_per_ohm_m_s": {"a": {"300 K": [0.033, 0.32, 3.0, 22], "600 K": [0.028, 0.28, 2.7, 20], "900 K": [0.023, 0.23, 2.2, 17]}, "c": {"300 K": [0.032, 0.31, 2.7, 8.1], "600 K": [0.023, 0.22, 1.9, 7.0], "900 K": [0.014, 0.14, 1.2, 5.7]}}, "fermi_level_above_the_conduction_band_bottom_eV": {"300 K": [-0.08, -0.01, 0.08, 0.26], "600 K": [-0.22, -0.1, 0.04, 0.24], "900 K": [-0.4, -0.22, -0.03, 0.2]}, "conductivity_mass_in_electron_masses": {"300 K": [0.87, 0.88, 0.96, 1.6], "600 K": [1.1, 1.1, 1.2, 1.8], "900 K": [1.4, 1.4, 1.5, 2.1]}, "seebeck_mass_in_electron_masses": {"300 K": [0.82, 0.82, 0.87, 1.8], "600 K": [0.99, 1.0, 1.1, 1.6], "900 K": [1.2, 1.2, 1.2, 1.4]}, "highest_power_factor_over_relaxation_time_1e10_W_per_m_K2_s": {"300 K": 5.5, "600 K": 14, "900 K": 19}, "doping_at_that_power_factor_per_cm3": {"300 K": 8e+20, "600 K": 6e+20, "900 K": 5e+20}, "seebeck_coefficient_at_that_power_factor_microvolt_per_K": {"300 K": -61, "600 K": -115, "900 K": -160}, "with_a_coefficient_of_at_least_100_microvolt_per_K": {"highest_power_factor_over_relaxation_time_1e10_W_per_m_K2_s": {"300 K": 3.5}, "doping_at_that_power_factor_per_cm3": {"300 K": 7e+19}, "seebeck_coefficient_at_that_power_factor_microvolt_per_K": {"300 K": -127}}, "gap_of_these_bands_eV": 7.89}, "ground_state": {"method": "r²SCAN", "program": "dft", "energy_above_hull_meV_per_atom": 0, "magnetic_order": "none"}, "notes_on_the_results": {"notes": ["The bands are r²SCAN's, corrected by a fit to HSE06's own levels at 35 k-points. Near the edges the fit misses a point that is left out of it by about 5 meV, on average.", "The bands have a gap of 7.89 eV, against a gap of 6.99 eV in r²SCAN with spin–orbit coupling.", "Within 0.3 eV of their bottom, the conduction bands have minima at Γ (one valley).", "The highest power factor is sought among the dopings of 10¹⁷ to 10²¹ per cm³ that give the coefficient the carriers' own sign, and leave the Fermi level within 0.5 eV of the gap. At 300 K its coefficient is under 100 μV/K in size, so the carriers' own conduction of heat would leave a poor thermoelectric.", "The remaining notes are on the crystal's structure and ground state.", "The crystal's relaxation began in space group P6_3 with 50 atoms in the primitive cell, and ended within 0.03 Å of the higher symmetry of space group P6_3/m."]}, "run_times": {"this_property": ["r²SCAN+SOC single point with band energies, 3 runs (50 atoms, 3×3×3 k-mesh): from 17 s (bands at 6 k-points) to 37 s (bands at 39 k-points) on 16 vCPUs (AMD EPYC), summing to 73 s.", "Gaussian-process model of a hybrid's correction to the bands, 3 runs: 1 to 2 s each on 4 vCPUs (AMD EPYC), summing to 5 s.", "HSE06+SOC single point with band energies, 3 runs (50 atoms, 3×3×3 k-mesh, light settings): from 2.9 min (bands at 9 k-points) to 3.9 min (bands at 11 k-points) on 32 vCPUs (AMD EPYC), summing to 10 min.", "BoltzTraP2, band interpolation and Boltzmann transport (50 atoms, 19 bands, 30 irreducible k-points): 5 s on 4 vCPUs (AMD EPYC).", "BoltzTraP2, band interpolation and search for valleys (50 atoms, 19 bands, 30 irreducible k-points): 2 s on 4 vCPUs (AMD EPYC).", "Together these used 5.7 vCPU-hours."]}}